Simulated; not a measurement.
{"formula": "Rb2CuCdF6", "space_group": "Cmmm", "property": "relaxed structure and formation energy", "method": {"name": "r²SCAN+U (U = 3 eV on Cu)", "program": "dft", "known_error": "On oxides, oxysalts and halides of mono- and divalent Cu in our tests, each left out of the fit of its elements' energies, it missed measured formation enthalpies by 0.02 eV per atom on average. Its competing phases and elements may have used any of our builds. Put on one zero, their energies agreed within 0.13 meV per atom in nine of ten, but about one magnetic run in fifty ended in another state."}, "notes": ["A learned potential took the relaxation's first steps, and DFT finished it. No distortion of lower symmetry was looked for, except any that an order of spins or orbitals brings, so the crystal may be unstable against one.", "The hull is built from a list of measured and predicted phases of these elements, in the same method. Most of those were relaxed by a learned potential and then loosely by DFT, which in a few left the potential's cell as it was.", "The energies of the metals with a U, and of O₂, F₂ and Cl₂, each have a shift that is fitted to measured formation enthalpies.", "A label such as F1 counts that element's sites, in the structure's order.", "The formation energy is relative to bcc Rb, Cu's fitted energy, hcp Cd and F₂'s fitted energy.", "Our list of phases has no other structure of this formula, so none was compared.", "Its gap is called direct or indirect in the zone of the magnetic cell, which is twice as large as the crystal's primitive cell and folds its bands.", "In our tests on five chlorides and bromides, the gap in r²SCAN with a U was up to 1.5 eV too narrow. We have tested no fluoride, whose gap may be several eV too narrow.", "r²SCAN+U can choose the wrong magnetic order, or give one to a crystal that really has none.", "With a U, an order of the d orbitals can distort a crystal far more than it really does."], "caution": "Some of these results are doubtful; see the notes after them.", "structure": {"cell": {"a": 8.288, "b": 8.527, "c": 4.355}, "sites": [["Rb", "4e", 0.25, 0.25, 0], ["Cu", "2c", 0.5, 0, 0.5], ["Cd", "2d", 0, 0, 0.5], ["F", "2a", 0, 0, 0], ["F", "2b", 0.5, 0, 0], ["F", "4h", 0.2709, 0, 0.5], ["F", "4j", 0, 0.2572, 0.5]], "relaxed_in": "r²SCAN+U (U = 3 eV on Cu)", "before_relaxation": {"source": "a calculated one, made by putting other elements into a structure from the Materials Project or the Crystallography Open Database and relaxing it with the learned potential PET-OMat", "space_group": "P4/mmm", "cell": {"a": 6.031, "c": 4.439}, "sites": [["Rb", "2e", 0, 0.5, 0.5], ["Cu", "1a", 0, 0, 0], ["Cd", "1c", 0.5, 0.5, 0], ["F", "1b", 0, 0, 0.5], ["F", "1d", 0.5, 0.5, 0.5], ["F", "4j", 0.2352, 0.2352, 0]]}}, "values": {"formation_energy_eV_per_atom": -2.551, "energy_above_hull_meV_per_atom": 14, "band_gap_eV": 2.39, "gap_is_direct": false, "least_direct_gap_eV": 2.47, "density_g_per_cm3": 4.97, "volume_Å3_per_atom": 15.39, "magnetic_order": "antiferromagnetic", "kind_of_order_is_decided_in_this_method": true, "net_moment_μB_per_formula_unit": 0.0, "dimensions_of_bonding": 3, "is_polar": false, "nearest_neighbours_Å": {"Cu–F": 1.9, "Cd–F": 2.18, "Rb–F": 2.97}, "neighbours": {"Rb": "12 F (4 at 2.97, 4 at 3.01 and 4 at 3.05 Å) [RbF₁₂ cuboctahedron]", "Cu": "6 F (2 at 1.90, 2 at 2.07 and 2 at 2.18 Å) [CuF₆ octahedron, uneven bonds]", "Cd": "6 F (2 at 2.18, 2 at 2.19 and 2 at 2.24 Å) [CdF₆ octahedron]", "F1": "2 Cd at 2.18 Å (180° apart) and 4 Rb at 2.97 Å", "F2": "2 Cu at 2.18 Å (180° apart) and 4 Rb at 2.97 Å", "F3 and F4": "1 Cu at 1.90 to 2.07 Å, 1 Cd at 2.19 to 2.24 Å (Cu–F–Cd 180°) and 4 Rb at 3.01 to 3.05 Å"}, "shortest_distances_of_other_pairs_Å": {"Rb–Cu": 3.69, "Rb–Cd": 3.69}, "lowest_mixture_of_other_formulas": [{"formula": "RbCdF3", "space_group": "Pm-3m", "share_of_atoms": 0.5, "formation_energy_eV_per_atom": -2.724, "structure_is_from": "the Materials Project"}, {"formula": "RbCuF3", "space_group": "I4/mcm", "share_of_atoms": 0.5, "formation_energy_eV_per_atom": -2.406, "structure_is_from": "the Materials Project"}], "energy_above_that_mixture_meV_per_atom": 14}, "notes_on_the_results": {"notes": ["The crystal's relaxation began in space group P4/mmm with 10 atoms in the primitive cell, and didn't keep that symmetry.", "Through its 6 F, Cu shares corners with 2 Cu (Cu–F–Cu 180°) and 4 Cd. Through its 6 F, Cd shares corners with 4 Cu and 2 Cd (Cd–F–Cd 180°). That count leaves out Rb.", "Occupations of the d shells' natural orbitals, out of 1 for each spin, with U = 3 eV on Cu: Cu, majority 1.00 × 3, 0.99 × 2 and minority 1.00 × 3, 0.99, 0.19.", "The electrons with a U may settle in several states, and this is the lowest that a search found in this cell. The orbitals with a U have less symmetry than the starting structure, and the atoms were free to follow."]}, "run_times": {"relaxation_and_ground_state": ["The learned potential PET-MAD, first guess at the structure, which DFT may not use (10 atoms): 13 s on 4 vCPUs (AMD EPYC).", "r²SCAN+U single point, 16 runs: from 7 s (10 atoms, 48 k-points, light settings) to 32 s (10 atoms, 250 k-points, spin-polarised) on 4 vCPUs, summing to 3.9 min.", "r²SCAN+U search for the lowest filling of the orbitals, 3 runs (spin-polarised, light settings): from 9 s to 51 s (both of those: 10 atoms, 16 k-points) on 4 vCPUs (Intel Xeon), summing to 74 s.", "r²SCAN+U relaxation, 2 runs (10 atoms, 54 k-points, spin-polarised): 19 s (4 steps) and 33 s (8 steps) on 4 vCPUs (Intel Xeon).", "r²SCAN+U relaxation (20 atoms, 5×5×5 k-mesh, spin-polarised, 3 steps): 21 s on 16 vCPUs (Intel Xeon).", "r²SCAN+U single point with band energies, 2 runs (20 atoms, 5×5×5 k-mesh, spin-polarised): 18 s (bands at 55 k-points) and 23 s (bands at 18 k-points) on 16 vCPUs (Intel Xeon).", "Together these used 41 vCPU-minutes."]}}